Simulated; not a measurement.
{"formula": "C7H6S5", "space_group": "P-1", "property": "relaxed structure and formation energy", "method": {"name": "r²SCAN+rVV10", "program": "dft", "known_error": "On molecular and organic crystals with hydrogen in our tests, none with a Hubbard U, it put 14 formation energies 0.1 eV per atom below their measured enthalpies, and made volumes 5% too small, on average. Its competing phases and elements may have used any of our builds. Put on one zero, their energies agreed within 0.13 meV per atom in nine of ten, but about one magnetic run in fifty ended in another state."}, "notes": ["A learned potential took the relaxation's first steps, and DFT finished it. No distortion of lower symmetry was looked for, except any that an order of spins or orbitals brings, so the crystal may be unstable against one.", "The hull is built from a list of measured and predicted phases of these elements, in the same method. Most of those were relaxed by a learned potential and then loosely by DFT, which in a few left the potential's cell as it was.", "The formation energy leaves out zero-point energy, which matters with so much hydrogen.", "The cohesive energy is relative to free atoms, and not to free molecules.", "An organic compound can lie far above the hull and still keep, since its bonds change only over high barriers.", "The groups are judged by their atoms' distances, and leave out bonds to metals.", "A label such as C1 counts that element's sites, in the structure's order.", "The formation energy is relative to graphite, H₂ molecules and orthorhombic S₈.", "Our list of phases has no other structure of this formula, so none was compared."], "caution": "Some of these results are doubtful; see the notes after them.", "values": {"formation_energy_eV_per_atom": 0.099, "energy_above_hull_meV_per_atom": 206, "cohesive_energy_eV_per_atom": 4.53, "band_gap_eV": 1.5, "gap_is_direct": false, "least_direct_gap_eV": 1.62, "density_g_per_cm3": 1.75, "volume_Å3_per_atom": 13.17, "magnetic_order": "none", "covalent_groups_of_non_metals_per_formula_unit": {"C7H6S5": 1}, "dimensions_of_bonding": 0, "is_polar": false, "nearest_neighbours_Å": {"C–H": 1.09, "C–C": 1.35, "C–S": 1.65}, "neighbours": {"C1 and C5": "3 H at 1.09 to 1.10 Å and 1 C at 1.49 Å", "C2": "3 C (1 at 1.35 and 2 at 1.49 Å)", "C3, C4 and C7": "1 C at 1.35 to 1.36 Å and 2 S at 1.73 to 1.78 Å", "C6": "3 S (1 at 1.65 and 2 at 1.74 Å)", "H1, H2, H3, H4, H5 and H6": "1 C at 1.09 to 1.10 Å", "S1, S2, S4 and S5": "2 C at 1.73 to 1.78 Å (94 to 97° apart)", "S3": "1 C at 1.65 Å"}, "lowest_mixture_of_other_formulas": [{"formula": "CH4", "space_group": "I-43m", "share_of_atoms": 0.417, "formation_energy_eV_per_atom": -0.258, "structure_is_from": "the Materials Project"}, {"formula": "C", "share_of_atoms": 0.306}, {"formula": "S", "share_of_atoms": 0.278}], "energy_above_that_mixture_meV_per_atom": 206}, "measured": ["Measured at 291 K: a = 7.082 Å, b = 7.126 Å, c = 10.534 Å, α = 86.12°, β = 84.77° and γ = 71.95° (Tomura and Yamashita, Acta Crystallographica E, 2009; COD 2221705). The relaxed volume is 5.8% smaller. In the measured cell, the relaxed fractional coordinates put every atom but H within 0.15 Å of its measured place, and every H within 0.33 Å. A measured place of H is often rough, above all where it was found with X-rays, which hardly see H and put it too near the atom that it is bonded to.", "Measured: volume 13.97 Å³/atom (291 K, diffraction)."], "structure": {"cell": {"a": 6.812, "b": 7.021, "c": 10.442, "alpha": 86.42, "beta": 83.53, "gamma": 72.87}, "sites": [["C", "2i", 0.1559, 0.4474, 0.2248], ["C", "2i", 0.2205, 0.225, 0.2337], ["C", "2i", 0.2343, 0.125, 0.348], ["C", "2i", 0.227, 0.0311, 0.5908], ["C", "2i", 0.2715, 0.1214, 0.1086], ["C", "2i", 0.2786, 0.7611, 0.7746], ["C", "2i", 0.2901, 0.8552, 0.5299], ["H", "2i", 0.0276, 0.5015, 0.1645], ["H", "2i", 0.1088, 0.5165, 0.3185], ["H", "2i", 0.1352, 0.1618, 0.0545], ["H", "2i", 0.2833, 0.5005, 0.1781], ["H", "2i", 0.3246, 0.9592, 0.119], ["H", "2i", 0.3911, 0.172, 0.0493], ["S", "2i", 0.1752, 0.2489, 0.4968], ["S", "2i", 0.2031, 0.0203, 0.7574], ["S", "2i", 0.2924, 0.6383, 0.9144], ["S", "2i", 0.3146, 0.8603, 0.3627], ["S", "2i", 0.3382, 0.6421, 0.6276]], "relaxed_in": "r²SCAN+rVV10", "before_relaxation": {"source": "a measured one from the Crystallography Open Database", "space_group": "P-1", "cell": {"a": 7.082, "b": 7.126, "c": 10.534, "alpha": 86.12, "beta": 84.77, "gamma": 71.95}, "sites": [["C", "2i", 0.1404, 0.4471, 0.2239], ["C", "2i", 0.2104, 0.2259, 0.2319], ["C", "2i", 0.2294, 0.1255, 0.3453], ["C", "2i", 0.2322, 0.0271, 0.5871], ["C", "2i", 0.257, 0.1189, 0.11], ["C", "2i", 0.2911, 0.7599, 0.7662], ["C", "2i", 0.292, 0.8575, 0.5257], ["H", "2i", 0.0184, 0.4922, 0.1821], ["H", "2i", 0.1182, 0.4964, 0.3083], ["H", "2i", 0.1398, 0.1528, 0.0635], ["H", "2i", 0.2397, 0.4944, 0.1761], ["H", "2i", 0.3006, 0.979, 0.1289], ["H", "2i", 0.3605, 0.1561, 0.0595], ["S", "2i", 0.1741, 0.2476, 0.4926], ["S", "2i", 0.2136, 0.0173, 0.7514], ["S", "2i", 0.3092, 0.6402, 0.9066], ["S", "2i", 0.3098, 0.8636, 0.3612], ["S", "2i", 0.3427, 0.6444, 0.6238]]}}, "notes_on_the_results": {"notes": ["Its volume ends 6% smaller than in the measured structure from which it began. The calculation leaves out thermal and zero-point expansion.", "The strongest bonds, judged by their lengths, form separate C₇H₆S₅ groups, and the shortest contact between those is H–H at 2.46 Å. Between atoms other than H it is C–C at 3.38 Å.", "No moments survive from a start with parallel spins.", "The band gap is indirect, from the zone-boundary point k = (0.5, 0, 0) to a point near k = (0.41, 0.41, 0.17). The least direct gap lies at a point near k = (0.45, 0.38, 0.19). Here k is in the reciprocal axes of the conventional cell.", "In our tests on crystals of molecules, so narrow a gap in r²SCAN+rVV10 was typically 25 to 40% narrower than HSE06's, which may itself be too narrow."]}, "run_times": {"relaxation_and_ground_state": ["The learned potential PET-MAD, first guess at the structure, which DFT may not use (36 atoms): 24 s on 4 vCPUs (Intel Xeon).", "r²SCAN+rVV10 single point (36 atoms, 18 k-points, spin-polarised): 17 s on 16 vCPUs (AMD EPYC).", "r²SCAN+rVV10 relaxation, 3 runs (36 atoms): from 8 s (24 k-points, 2 steps) to 17 s (18 k-points, 12 steps) on 16 vCPUs (AMD EPYC), summing to 40 s.", "r²SCAN+rVV10 single point with band energies, 3 runs (36 atoms, 24 k-points): from 9 s (bands at 15 k-points) to 15 s (bands at 110 k-points) on 16 vCPUs (AMD EPYC), summing to 34 s.", "Together these used 26 vCPU-minutes."]}}